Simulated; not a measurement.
{"formula": "MnRhTe4", "space_group": "P2/m", "property": "band gap", "method": {"name": "HSE06, without phonons or spin–orbit coupling", "program": "dft", "known_error": "In our tests HSE06 left no gap in two magnets that are measured to have one of about 1 eV or more."}, "notes": ["The calculation keeps the crystal's symmetry, so it could miss a gap that needs orbitals or charges to order, or atoms to pair.", "The remaining notes are on the crystal's structure and ground state.", "r²SCAN+rVV10 can give a metal moments that are too large, or that the real one lacks, and can choose the wrong order."], "structure": {"cell": {"a": 5.564, "b": 3.953, "c": 6.868, "beta": 90.03}, "sites": [["Mn", "1a", 0, 0, 0], ["Rh", "1f", 0, 0.5, 0.5], ["Te", "2m", 0.2507, 0, 0.3402], ["Te", "2n", 0.2531, 0.5, 0.8263]], "relaxed_in": "r²SCAN+rVV10", "starting_structure": "a calculated one from the Alexandria database"}, "values": {"band_gap_eV": 0.0}, "ground_state": {"method": "r²SCAN+rVV10", "program": "dft", "energy_above_hull_meV_per_atom": 32, "band_gap_eV": 0.0, "band_gap_with_spin_orbit_eV": 0.0, "magnetic_order": "antiferromagnetic"}, "run_times": {"this_property": ["HSE06 single point with band energies (12 atoms, 48 k-points, bands at 8 k-points, spin-polarised): 87 s on 16 vCPUs (AMD EPYC).", "HSE06 single point with band energies (12 atoms, 48 k-points, bands at 8 k-points, spin-polarised): 57 s on 32 vCPUs (AMD EPYC).", "PBEsol+U single point, 2 runs (12 atoms, 12 k-points, spin-polarised): 7 to 8 s each on 4 vCPUs (AMD EPYC).", "PBEsol+U search for the lowest filling of the orbitals (12 atoms, 12 k-points, spin-polarised, light settings): 10 s on 4 vCPUs (AMD EPYC).", "Together these used 55 vCPU-minutes."]}}